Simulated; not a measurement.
{"formula": "CaAg5Sn2", "space_group": "Immm", "property": "plasma frequency and Fermi velocity", "method": {"name": "r²SCAN", "program": "The DFT code and BoltzTraP2 26.3.1", "known_error": "In our tests on 28 metals, its plasma frequencies missed the measured ones by 13% in the median and were mostly too high, most of all in the magnets Fe and FeSn, at 1.7 and 2.6 times the measured."}, "notes": ["BoltzTraP2 interpolated the bands from 1408 irreducible k-points. The sums over the Fermi surface are at 300 K, without spin–orbit coupling. The plasma frequency is Drude's, unscreened. All electrons are taken to have one mean free path λ, which isn't calculated. Correlations that make electrons heavier are left out.", "The remaining notes are on the crystal's structure and ground state.", "r²SCAN puts grey tin, the reference for Sn, about 0.1 eV per atom too far below white tin, the metal (against the real difference in Mehl et al., arXiv:2010.07168). So a metal's formation energy can be about 0.1 eV too high for each Sn atom, as our fit to measured intermetallics also finds, with a wide scatter. That changes its energy above the hull only where elemental Sn is a competing phase."], "structure": {"cell": {"a": 4.305, "b": 7.816, "c": 10.553}, "sites": [["Ca", "2a", 0, 0, 0], ["Ag", "2d", 0.5, 0, 0.5], ["Ag", "8l", 0, 0.1812, 0.3653], ["Sn", "4j", 0.5, 0, 0.2375]], "relaxed_in": "r²SCAN", "starting_structure": "a calculated one from the Alexandria database"}, "values": {"plasma_frequency_eV": 5.22, "rms_fermi_velocity_1e5_m_per_s": 8.08, "resistivity_times_mean_free_path_1e-16_ohm_m2": 15.1, "lowest_plasma_frequency_eV": 4.99, "highest_plasma_frequency_eV": 5.59, "resistivity_times_mean_free_path_along_best_axis_1e-16_ohm_m2": 13.0, "resistivity_times_mean_free_path_along_worst_axis_1e-16_ohm_m2": 16.8}, "ground_state": {"method": "r²SCAN", "program": "dft", "energy_above_hull_meV_per_atom": 99, "magnetic_order": "none"}, "notes_on_the_results": {"notes": ["The plasma frequency is 5.59 eV along a, 5.08 along c and 4.99 along b, with a root mean square of 5.22. On their own k-mesh, these sums have 0.35 states per eV and atom at the Fermi level.", "The resistivity times λ is 13.0 × 10⁻¹⁶ Ω m² along a, 16.0 along c and 16.8 along b, with a harmonic mean of 15.1."]}, "run_times": {"this_property": ["r²SCAN single point with band energies (8 atoms, 288 k-points, bands at 78 k-points): 21 s on 4 vCPUs (AMD EPYC).", "r²SCAN single point with band energies, 7 runs (8 atoms, 288 k-points): from 11 s (bands at 200 k-points) to 25 s (bands at 704 k-points) on 16 vCPUs (AMD EPYC), summing to 2.2 min.", "BoltzTraP2, band interpolation and Boltzmann transport, 4 runs (8 atoms, 5 bands): from 8 s (200 irreducible k-points) to 16 s (1,408 irreducible k-points) on 4 vCPUs (Intel Xeon), summing to 43 s.", "Together these used 39 vCPU-minutes."]}}